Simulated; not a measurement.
{"material": "amorphous SiO₂/largely crystalline HfO₂ with an oxide layer of 75% Ta and 25% Gd", "family": "dipole layers between amorphous silica and largely crystalline hafnia", "design": {"dopant": "Gd", "codopant": "Ta", "share": 75}, "added_cations_1e14_per_cm2": {"Gd": 1.81, "Ta": 5.44}, "method": "Learned potentials made this structure. NEP89 quenched the two films, and PET-MAD relaxed them, and then, with every mass set to 25 u, melted the middle of the stack at 5000 K, held it at 3200 K for 4.5 ps, cooled it to 1400 K in 9 ps and then to 100 K, and relaxed it. r²SCAN in VASP at 420 eV (PAW, Γ point, dipole correction) then relaxed it for up to 12 steps, towards 0.12 eV/Å. Atoms tagged 0 stayed where the potentials put them, and those tagged 2 moved as one body. A threshold shift is the vacuum step of a blank, which is the same stack with a layer of HfO₂, less this stack's. The learned potential is poor for open 4f shells, so it melted Y in place of Gd, and only the DFT relaxation tells the two apart. There Gd is trivalent, with its 4f electrons held in the core, so their levels are left out of the gap. Our DFT code has no PAW file of Eu, Gd or Yb with 4f in the core, so VASP calculated these cells. The undoped ones are our DFT code's.", "check_against_measurements": "This method missed its check: for six elements, differences between mean shifts were 0.32 V off, where 0.25 was allowed and predicting no change gives 0.44. That supports a large change's direction, and not its size. The other quantities are unchecked. Measured with Gd alone, in other stacks: about −0.35 V from a cap of unknown dose, though +0.11 V without the gate's silicon overlayer (Caraveo-Frescas et al., Applied Physics Letters, 2012).", "limits": "There is no silicon channel, gate metal or fixed charge, and the layer was put at the interface by hand. The potentials have no explicit long-range electrostatics. PET-MAD's energies favour large dipoles more than r²SCAN's do, so it probably exaggerates differences between layers. The slab's free faces can set its gap. The melt's height is fixed by an assumed volume for each oxide, which the added thickness mostly repeats.", "note": "This is one small glass. Its step scatters from glass to glass by 0.6 to 1.2 V, depending on the layer, so only the mean of many is a prediction. A state's shares are of its weight inside VASP's PAW spheres, and another division would give other shares.", "zero_of_the_shifts": "The blank only adds HfO₂ to HfO₂, which should shift nothing, yet its vacuum step lies 0.26 ± 0.05 V from that of the stack with no layer, for an unknown cause. So the zero of these shifts is unsure by about that much, and those from the blank were mostly more negative than the measured ones. This layer's mean shift is negative from the blank and positive from the stack with no layer, so the calculation doesn't show which way it moves a threshold.", "threshold_shift_of_all_cells_V": {"mean": -0.2, "standard_error": 0.069, "cells": 125, "mean_from_the_stack_with_no_layer": 0.067}, "r2SCAN": {"vacuum_step_hafnia_less_silica_eV": -0.837, "slab_gap_eV": 3.201, "highest_filled_state_shares": {"O": 0.9, "Si": 0.0, "Hf": 0.09, "Ta": 0.0, "Gd": 0.0}, "lowest_empty_state_shares": {"O": 0.13, "Si": 0.0, "Hf": 0.04, "Ta": 0.82, "Gd": 0.0}, "threshold_shift_V": -0.808, "largest_force_left_eV_per_angstrom": 0.321, "dopants": {"Gd": {"effective_coordination_number": 4.85, "oxygen_bond_angstrom": 2.265, "share_of_its_oxygens_on_Si": 0.27, "share_of_its_oxygens_on_Hf": 0.64}, "Ta": {"effective_coordination_number": 5.31, "oxygen_bond_angstrom": 1.964, "share_of_its_oxygens_on_Si": 0.15, "share_of_its_oxygens_on_Hf": 0.58}}, "Si_O_Si_bridges": 45, "oxygens_on_one_Si": 6, "O_O_bonds": 0}, "structure_from_the_learned_potentials": {"cell_angstrom": [10.5, 10.5, 30.0], "elements": "O O O O O O Si Si Si O O O Si O Si Si Si Si O O O O O Si O O O Si O O Si O O O Si O O O Si O O Si O O O O O Si Si O Si O O O O O Si O O Si O Si O Si Si Si O O Si O O O O Hf Hf O Hf Hf O O Hf O O O Hf O O O O O O O Hf O Hf O O O O O Hf Hf O O O Hf Hf Hf O Hf O Hf O O O Hf O Hf O O O O O Hf O O O O O Hf O O Hf O Hf O O O Hf O O Hf Hf O O O Ta Ta O O O O O Ta O O O Ta O O Ta Ta O O O O O O Gd Gd", "tags": "11001100000011010001100001110101101101101100000100001011100001010101011112222112122221212122212121222122211211112112121221211112221211111111221211111111111111111111111111", "positions_angstrom": [[0.513, 5.705, 12.379], [2.972, 5.681, 11.095], [2.245, 6.961, 6.234], [9.739, 0.756, 5.447], [10.474, 1.249, 10.933], [6.361, 10.064, 10.743], [4.377, 3.445, 7.015], [8.325, 4.834, 6.796], [2.793, 5.748, 7.162], [3.972, 4.904, 6.383], [1.731, 2.239, 9.086], [9.006, 8.667, 5.775], [3.622, 0.967, 11.727], [7.127, 7.866, 12.104], [6.05, 4.673, 9.024], [7.402, 9.451, 11.776], [5.438, 9.182, 6.852], [8.047, 7.608, 6.572], [8.058, 1.578, 7.218], [2.366, 1.977, 11.612], [3.899, 8.011, 10.65], [2.16, 9.079, 7.985], [0.265, 2.458, 7.024], [9.608, 6.411, 8.807], [4.755, 3.789, 8.576], [7.058, 3.945, 10.064], [2.196, 7.629, 12.701], [10.405, 10.183, 11.382], [3.973, 8.956, 6.176], [8.743, 4.281, 12.089], [6.451, 1.424, 7.096], [7.262, 2.051, 12.067], [2.587, 5.235, 13.8], [10.213, 9.863, 7.654], [10.038, 4.904, 11.378], [0.486, 3.775, 10.726], [1.187, 9.284, 5.577], [5.424, 5.95, 9.828], [6.045, 2.424, 13.162], [9.506, 5.06, 7.908], [9.478, 6.004, 10.336], [2.095, 5.991, 12.442], [5.422, 9.258, 8.495], [1.712, 4.614, 7.634], [3.032, 2.526, 6.902], [6.487, 8.022, 6.445], [5.645, 2.652, 6.384], [3.905, 6.506, 9.991], [9.346, 2.083, 6.358], [3.34, 6.514, 8.475], [2.411, 8.58, 6.449], [6.914, 4.845, 7.643], [10.31, 3.976, 18.335], [8.411, 7.38, 8.181], [0.676, 9.401, 10.157], [6.977, 9.925, 13.35], [1.137, 2.301, 10.588], [0.404, 7.352, 8.578], [8.251, 6.157, 5.859], [1.647, 2.975, 7.656], [6.047, 0.08, 6.292], [3.504, 8.453, 12.152], [5.942, 1.275, 8.629], [7.328, 3.639, 11.625], [10.173, 9.781, 6.034], [5.439, 0.024, 9.517], [8.738, 3.546, 5.874], [4.087, 0.564, 10.23], [0.667, 8.96, 8.598], [4.691, 1.636, 12.723], [3.22, 10.014, 12.414], [6.405, 2.354, 14.694], [5.819, 7.047, 20.224], [2.136, 4.469, 23.02], [9.133, 4.463, 23.026], [0.384, 0.327, 22.729], [0.39, 7.052, 24.122], [7.356, 8.38, 20.469], [5.581, 9.562, 20.853], [7.388, 5.578, 22.742], [5.909, 0.392, 18.863], [7.388, 0.329, 22.735], [5.639, 5.908, 24.553], [0.369, 3.049, 22.538], [3.886, 1.799, 24.121], [2.204, 4.474, 17.257], [2.134, 0.659, 24.538], [0.476, 6.32, 19.124], [5.633, 3.097, 24.506], [1.888, 9.523, 20.888], [2.145, 8.352, 24.485], [3.904, 8.301, 22.533], [0.381, 1.8, 24.12], [2.316, 6.99, 20.659], [3.894, 7.054, 24.121], [0.47, 4.081, 15.468], [9.14, 8.35, 24.498], [3.877, 3.84, 19.075], [2.14, 5.912, 24.544], [2.128, 3.099, 24.488], [5.64, 9.714, 23.017], [0.49, 8.074, 20.4], [9.136, 0.654, 24.546], [3.889, 0.329, 22.727], [5.644, 8.35, 24.496], [7.504, 2.876, 20.387], [1.904, 10.39, 17.733], [5.639, 4.463, 23.029], [2.144, 1.888, 16.55], [3.603, 2.49, 20.593], [1.943, 1.614, 20.908], [3.883, 2.702, 17.374], [5.631, 0.654, 24.544], [9.079, 1.703, 20.689], [2.301, 4.23, 20.896], [7.384, 1.8, 24.128], [5.844, 4.329, 20.796], [9.135, 9.713, 23.019], [5.689, 1.775, 20.31], [9.143, 5.907, 24.55], [3.894, 3.05, 22.54], [9.364, 1.952, 16.481], [3.892, 5.576, 22.736], [9.194, 0.098, 17.71], [7.661, 1.548, 18.426], [8.846, 7.06, 20.066], [7.512, 4.332, 18.719], [9.127, 3.097, 24.504], [7.382, 3.047, 22.543], [2.138, 9.718, 23.013], [9.347, 9.463, 21.005], [0.386, 5.575, 22.736], [3.984, 8.161, 20.212], [8.369, 9.147, 16.55], [0.251, 0.725, 20.524], [8.97, 4.448, 20.798], [8.856, 9.746, 11.255], [7.607, 9.639, 18.931], [2.268, 5.395, 19.329], [8.745, 6.275, 17.382], [0.384, 8.3, 22.536], [7.392, 7.054, 24.128], [5.572, 5.241, 18.969], [7.394, 8.298, 22.538], [7.528, 6.952, 14.741], [0.152, 9.594, 18.941], [1.835, 5.519, 15.541], [4.123, 8.075, 17.018], [3.893, 6.51, 18.724], [6.084, 6.83, 17.535], [3.024, 9.396, 16.106], [0.398, 10.114, 16.41], [6.057, 4.018, 12.601], [6.344, 8.212, 13.867], [2.646, 8.622, 18.448], [3.379, 6.586, 16.105], [5.366, 4.108, 17.136], [7.571, 7.449, 16.57], [0.413, 9.877, 12.863], [0.793, 6.993, 15.373], [0.459, 2.87, 16.938], [9.218, 5.366, 19.147], [4.986, 9.104, 18.44], [4.621, 7.923, 13.21], [5.425, 1.425, 17.146], [5.666, 8.508, 15.707], [3.487, 1.189, 18.767], [0.476, 1.386, 18.473], [1.191, 9.064, 14.662], [7.102, 2.835, 16.638]]}, "structure_after_r2SCAN": {"cell_angstrom": [10.5, 10.5, 30.0], "elements": "O O O O O O Si Si Si O O O Si O Si Si Si Si O O O O O Si O O O Si O O Si O O O Si O O O Si O O Si O O O O O Si Si O Si O O O O O Si O O Si O Si O Si Si Si O O Si O O O O Hf Hf O Hf Hf O O Hf O O O Hf O O O O O O O Hf O Hf O O O O O Hf Hf O O O Hf Hf Hf O Hf O Hf O O O Hf O Hf O O O O O Hf O O O O O Hf O O Hf O Hf O O O Hf O O Hf Hf O O O Ta Ta O O O O O Ta O O O Ta O O Ta Ta O O O O O O Gd Gd", "tags": "11001100000011010001100001110101101101101100000100001011100001010101011112222112122221212122212121222122211211112112121221211112221211111111221211111111111111111111111111", "positions_angstrom": [[0.568, 5.72, 12.339], [3.001, 5.652, 11.013], [2.245, 6.961, 6.234], [9.739, 0.756, 5.447], [10.441, 1.241, 10.901], [6.327, 10.068, 10.756], [4.377, 3.445, 7.015], [8.325, 4.834, 6.796], [2.793, 5.748, 7.162], [3.972, 4.904, 6.383], [1.731, 2.239, 9.086], [9.006, 8.667, 5.775], [3.598, 0.93, 11.696], [7.167, 7.864, 12.075], [6.05, 4.673, 9.024], [7.434, 9.441, 11.715], [5.438, 9.182, 6.852], [8.047, 7.608, 6.572], [8.058, 1.578, 7.218], [2.332, 1.926, 11.605], [3.988, 7.998, 10.665], [2.16, 9.079, 7.985], [0.265, 2.458, 7.024], [9.608, 6.411, 8.807], [4.755, 3.789, 8.576], [7.083, 3.952, 10.039], [2.306, 7.579, 12.665], [10.386, 10.167, 11.327], [3.973, 8.956, 6.176], [8.752, 4.301, 12.097], [6.451, 1.424, 7.096], [7.293, 2.051, 11.991], [2.699, 5.145, 13.674], [10.213, 9.863, 7.654], [10.054, 4.912, 11.382], [0.477, 3.76, 10.732], [1.187, 9.284, 5.577], [5.458, 5.963, 9.804], [6.058, 2.393, 13.072], [9.506, 5.06, 7.908], [9.486, 5.999, 10.333], [2.163, 5.952, 12.377], [5.422, 9.258, 8.495], [1.712, 4.614, 7.634], [3.032, 2.526, 6.902], [6.487, 8.022, 6.445], [5.645, 2.652, 6.384], [3.944, 6.518, 9.968], [9.346, 2.083, 6.358], [3.34, 6.514, 8.475], [2.411, 8.58, 6.449], [6.914, 4.845, 7.643], [10.393, 3.909, 18.064], [8.411, 7.38, 8.181], [0.723, 9.411, 10.14], [7.133, 9.957, 13.289], [1.115, 2.284, 10.581], [0.404, 7.352, 8.578], [8.251, 6.157, 5.859], [1.647, 2.975, 7.656], [6.047, 0.08, 6.292], [3.625, 8.429, 12.179], [5.942, 1.275, 8.629], [7.356, 3.649, 11.597], [10.173, 9.781, 6.034], [5.429, 0.022, 9.516], [8.738, 3.546, 5.874], [4.052, 0.534, 10.194], [0.667, 8.96, 8.598], [4.701, 1.627, 12.626], [3.244, 9.981, 12.413], [6.42, 2.275, 14.594], [6.111, 6.924, 19.998], [2.407, 4.374, 22.78], [9.404, 4.367, 22.786], [0.656, 0.232, 22.488], [0.661, 6.957, 23.881], [7.619, 8.19, 20.252], [5.955, 9.469, 20.634], [7.659, 5.483, 22.501], [6.122, 0.227, 18.679], [7.659, 0.234, 22.495], [5.91, 5.813, 24.312], [0.64, 2.954, 22.297], [4.157, 1.704, 23.881], [2.315, 4.422, 17.133], [2.406, 0.564, 24.298], [0.7, 6.204, 18.914], [5.904, 3.002, 24.266], [2.216, 9.394, 20.654], [2.416, 8.257, 24.244], [4.175, 8.206, 22.293], [0.652, 1.705, 23.88], [2.518, 6.871, 20.475], [4.166, 6.959, 23.881], [0.672, 3.935, 15.253], [9.411, 8.254, 24.258], [4.098, 3.735, 18.831], [2.412, 5.817, 24.304], [2.399, 3.004, 24.247], [5.911, 9.619, 22.777], [0.744, 7.98, 20.169], [9.407, 0.559, 24.306], [4.16, 0.234, 22.486], [5.916, 8.255, 24.256], [7.737, 2.772, 20.202], [2.206, 10.27, 17.605], [5.91, 4.368, 22.789], [2.421, 1.849, 16.347], [3.855, 2.401, 20.372], [2.234, 1.479, 20.718], [4.157, 2.574, 17.156], [5.902, 0.559, 24.304], [9.341, 1.669, 20.466], [2.551, 4.104, 20.678], [7.655, 1.705, 23.888], [6.048, 4.215, 20.57], [9.406, 9.618, 22.779], [5.935, 1.67, 20.057], [9.414, 5.812, 24.31], [4.165, 2.955, 22.3], [9.621, 1.813, 16.292], [4.163, 5.481, 22.496], [9.5, -0.021, 17.42], [7.933, 1.203, 18.259], [9.216, 6.964, 20.081], [7.724, 4.18, 18.526], [9.398, 3.002, 24.264], [7.653, 2.952, 22.303], [2.409, 9.623, 22.773], [9.574, 9.444, 20.746], [0.657, 5.48, 22.495], [4.174, 8.041, 20.066], [8.688, 9.279, 16.095], [0.492, 0.678, 20.32], [9.179, 4.347, 20.602], [8.856, 9.711, 11.088], [7.706, 9.092, 18.391], [2.488, 5.293, 19.143], [8.754, 6.444, 17.472], [0.655, 8.204, 22.295], [7.663, 6.959, 23.888], [5.784, 5.113, 18.732], [7.665, 8.203, 22.298], [7.648, 7.056, 14.819], [0.411, 9.524, 18.732], [1.932, 5.439, 15.417], [4.271, 7.923, 16.911], [4.114, 6.386, 18.617], [6.096, 6.789, 17.287], [3.228, 9.342, 15.995], [0.707, 10.131, 16.267], [6.067, 4.0, 12.556], [6.5, 8.265, 13.889], [2.742, 8.388, 18.239], [3.519, 6.502, 15.928], [5.616, 3.991, 16.941], [7.664, 7.721, 16.645], [0.37, 9.834, 12.801], [0.868, 6.899, 15.272], [0.706, 2.761, 16.773], [9.423, 5.313, 18.98], [5.006, 9.052, 18.389], [4.725, 7.976, 13.27], [5.687, 1.3, 17.007], [5.862, 8.684, 15.737], [3.731, 1.084, 18.556], [0.78, 1.339, 18.307], [1.33, 8.996, 14.536], [7.385, 2.67, 16.472]]}, "run_times": ["melt and quench of 2 cells with the learned potential PET-MAD, 64 runs (170 atoms): 2,797 to 6,468 s each on 4 vCPUs (AMD EPYC, Intel Xeon).", "r²SCAN relaxation in VASP, 127 runs (170 atoms): 1,144 to 11,300 s each on 16 vCPUs (AMD EPYC, Intel Xeon).", "HSE06 single point in VASP, 4 runs (170 atoms): 1,618 to 2,633 s each on 16 vCPUs (AMD EPYC)."]}